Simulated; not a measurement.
{"formula": "C17H14BrMnN2O4S", "space_group": "P-1", "property": "relaxed structure and formation energy", "method": {"name": "r²SCAN+rVV10", "program": "dft", "known_error": "On molecular and organic crystals with hydrogen in our tests, none with a Hubbard U, it put 14 formation energies 0.1 eV per atom below their measured enthalpies, and made volumes 5% too small, on average. Its competing phases and elements may have used any of our builds. Put on one zero, their energies agreed within 0.13 meV per atom in nine of ten, but about one magnetic run in fifty ended in another state."}, "notes": ["DFT took every step of the relaxation. No distortion of lower symmetry was looked for, except any that an order of spins or orbitals brings, so the crystal may be unstable against one.", "The hull is built from a list of measured and predicted phases of these elements, in the same method. Most of those were relaxed by a learned potential and then loosely by DFT, which in a few left the potential's cell as it was.", "In our tests the cohesive energies of 22 transition metals missed by 0.4 eV per atom on average, and a compound carries its elements' errors in proportion.", "The formation energy leaves out zero-point energy, which matters with so much hydrogen.", "The cohesive energy is relative to free atoms, and not to free molecules.", "An organic compound can lie far above the hull and still keep, since its bonds change only over high barriers.", "The groups are judged by their atoms' distances, and leave out bonds to metals.", "A label such as N1 counts that element's sites, in the structure's order.", "Our list of phases has no other structure of this formula, so none was compared."], "caution": "Some of these results are doubtful; see the notes after them.", "structure": {"cell": {"a": 7.406, "b": 7.467, "c": 17.453, "alpha": 86.64, "beta": 80.33, "gamma": 66.85}, "sites": [["N", "2i", 0.0471, 0.0211, 0.3387], ["N", "2i", 0.0718, 0.8313, 0.215], ["H", "2i", 0.0572, 0.4481, 0.7662], ["H", "2i", 0.0033, 0.2922, 0.1376], ["H", "2i", 0.1409, 0.6772, 0.5057], ["H", "2i", 0.1468, 0.1347, 0.5413], ["H", "2i", 0.1594, 0.3352, 0.483], ["H", "2i", 0.1818, 0.9034, 0.9328], ["H", "2i", 0.2356, 0.0455, 0.7787], ["H", "2i", 0.1957, 0.2954, 0.0071], ["H", "2i", 0.3137, 0.5556, 0.9706], ["H", "2i", 0.3499, 0.0198, 0.9364], ["H", "2i", 0.3808, 0.1302, 0.4927], ["H", "2i", 0.4439, 0.7886, 0.6752], ["H", "2i", 0.443, 0.7637, 0.9307], ["H", "2i", 0.4557, 0.6151, 0.5556], ["Mn", "2i", 0.2922, 0.8073, 0.276], ["C", "2i", 0.0402, 0.1204, 0.4013], ["C", "2i", 0.0211, 0.5523, 0.1755], ["C", "2i", 0.058, 0.4065, 0.1222], ["C", "2i", 0.1054, 0.0555, 0.755], ["C", "2i", 0.1267, 0.9431, 0.6874], ["C", "2i", 0.0951, 0.697, 0.1563], ["C", "2i", 0.1398, 0.7491, 0.558], ["C", "2i", 0.1667, 0.4076, 0.0495], ["C", "2i", 0.2003, 0.7023, 0.0817], ["C", "2i", 0.224, 0.1774, 0.4893], ["C", "2i", 0.2348, 0.5552, 0.0287], ["C", "2i", 0.3098, 0.8132, 0.6517], ["C", "2i", 0.3147, 0.7165, 0.5853], ["C", "2i", 0.3161, 0.8926, 0.9542], ["C", "2i", 0.37, 0.9868, 0.2287], ["C", "2i", 0.4668, 0.7673, 0.3409], ["C", "2i", 0.475, 0.6115, 0.2167], ["O", "2i", 0.2167, 0.0826, 0.4215], ["O", "2i", 0.407, 0.5182, 0.8197], ["O", "2i", 0.4117, 0.2666, 0.6206], ["O", "2i", 0.4276, 0.1045, 0.2034], ["S", "2i", 0.2741, 0.8983, 0.0589], ["Br", "2i", 0.1882, 0.5574, 0.3549]], "relaxed_in": "r²SCAN+rVV10", "before_relaxation": {"source": "a measured one from the Crystallography Open Database", "space_group": "P-1", "cell": {"a": 7.53, "b": 7.672, "c": 17.733, "alpha": 87.25, "beta": 79.37, "gamma": 66.35}, "sites": [["N", "2i", 0.0598, 0.012, 0.3389], ["N", "2i", 0.0908, 0.8163, 0.2178], ["H", "2i", 0.0139, 0.4672, 0.7716], ["H", "2i", 0.0396, 0.3003, 0.1353], ["H", "2i", 0.1363, 0.6836, 0.5171], ["H", "2i", 0.149, 0.1413, 0.533], ["H", "2i", 0.1648, 0.3107, 0.4796], ["H", "2i", 0.1866, 0.9069, 0.9429], ["H", "2i", 0.1929, 0.0567, 0.7767], ["H", "2i", 0.1978, 0.3186, 0.0112], ["H", "2i", 0.2961, 0.5661, 0.9777], ["H", "2i", 0.3374, 0.0067, 0.9417], ["H", "2i", 0.3607, 0.1357, 0.4941], ["H", "2i", 0.4068, 0.7964, 0.6742], ["H", "2i", 0.4169, 0.7795, 0.9377], ["H", "2i", 0.4242, 0.6287, 0.5635], ["Mn", "2i", 0.3055, 0.7935, 0.2781], ["C", "2i", 0.0479, 0.1136, 0.4003], ["C", "2i", 0.0507, 0.5384, 0.1776], ["C", "2i", 0.0818, 0.401, 0.1224], ["C", "2i", 0.0838, 0.0671, 0.7544], ["C", "2i", 0.1103, 0.951, 0.6875], ["C", "2i", 0.1149, 0.684, 0.1579], ["C", "2i", 0.1317, 0.7514, 0.5613], ["C", "2i", 0.1746, 0.413, 0.0488], ["C", "2i", 0.2054, 0.6981, 0.0832], ["C", "2i", 0.2242, 0.1732, 0.4872], ["C", "2i", 0.2344, 0.5596, 0.0289], ["C", "2i", 0.2918, 0.8186, 0.6537], ["C", "2i", 0.3011, 0.7191, 0.5889], ["C", "2i", 0.3074, 0.8969, 0.9595], ["C", "2i", 0.3901, 0.9629, 0.2279], ["C", "2i", 0.4798, 0.7609, 0.3413], ["C", "2i", 0.4927, 0.5966, 0.2187], ["O", "2i", 0.2211, 0.0733, 0.4212], ["O", "2i", 0.3886, 0.5286, 0.8179], ["O", "2i", 0.402, 0.2663, 0.6224], ["O", "2i", 0.451, 0.0686, 0.2016], ["S", "2i", 0.2732, 0.8925, 0.0626], ["Br", "2i", 0.2001, 0.5589, 0.3579]]}}, "values": {"formation_energy_eV_per_atom": -0.221, "energy_above_hull_meV_per_atom": 274, "cohesive_energy_eV_per_atom": 5.04, "band_gap_eV": 1.71, "gap_is_direct": true, "least_direct_gap_eV": 1.71, "density_g_per_cm3": 1.81, "volume_Å3_per_atom": 10.93, "magnetic_order": "none", "covalent_groups_of_non_metals_per_formula_unit": {"C14H14N2OS": 1, "CO": 3}, "dimensions_of_bonding": 0, "is_polar": false, "nearest_neighbours_Å": {"H–C": 1.08, "C–O": 1.15, "N–C": 1.29, "C–C": 1.38, "C–S": 1.76, "Mn–C": 1.77, "Mn–Br": 2.54}, "neighbours": {"N1 and N2": "2 C at 1.29 to 1.42 Å (118 to 119° apart) and 1 Mn at 2.04 to 2.07 Å", "H1, H2, H3, H4, H5, H6, H7, H8, H9, H10, H11, H12, H13 and H14": "1 C at 1.08 to 1.09 Å", "Mn": "3 C (1 at 1.77 and 2 at 1.79 Å), 2 N at 2.04 and 2.07 Å and 1 Br at 2.54 Å [MnC₃N₂Br octahedron, uneven bonds, angles 78 to 100°]", "C1": "1 O at 1.33 Å, 1 N at 1.34 Å and 1 C at 1.40 Å", "C2, C3, C7, C8, C11, C12 and C13": "1 H at 1.08 Å and 2 C at 1.38 to 1.40 Å (C–C–C 118 to 121°)", "C4": "1 H at 1.09 Å, 1 N at 1.29 Å and 1 C at 1.44 Å (N–C–C 118°)", "C5 and C6": "1 N at 1.36 to 1.42 Å and 2 C at 1.39 to 1.44 Å", "C9": "2 C at 1.39 and 1.41 Å (118° apart) and 1 S at 1.76 Å", "C10": "3 H (1 at 1.08 and 2 at 1.09 Å) and 1 O at 1.43 Å", "C14": "3 H at 1.09 Å and 1 S at 1.80 Å", "C15, C16 and C17": "1 O at 1.15 to 1.16 Å and 1 Mn at 1.77 to 1.79 Å (O–C–Mn 174 to 178°)", "O1": "2 C at 1.33 and 1.43 Å (118° apart)", "O2, O3 and O4": "1 C at 1.15 to 1.16 Å", "S": "2 C at 1.76 and 1.80 Å (102° apart)", "Br": "1 Mn at 2.54 Å"}, "lowest_mixture_of_other_formulas": [{"formula": "C", "share_of_atoms": 0.419}, {"formula": "H2O", "space_group": "R-3", "share_of_atoms": 0.188, "formation_energy_eV_per_atom": -1.067, "structure_is_from": "the Materials Project"}, {"formula": "NH4Br", "space_group": "P-43m", "share_of_atoms": 0.15, "formation_energy_eV_per_atom": -0.6, "structure_is_from": "the Materials Project"}, {"formula": "(NH4)2CO3·H2O", "space_group": "Pnma", "share_of_atoms": 0.106, "formation_energy_eV_per_atom": -0.855, "structure_is_from": "OQMD"}, {"formula": "NH3·H2O", "space_group": "Pbca", "share_of_atoms": 0.087, "formation_energy_eV_per_atom": -0.675}, {"formula": "MnS", "space_group": "F-43m", "share_of_atoms": 0.05, "formation_energy_eV_per_atom": -1.103, "structure_is_from": "the Materials Project"}], "energy_above_that_mixture_meV_per_atom": 274}, "measured": ["Measured at 163 K: a = 7.530 Å, b = 7.672 Å, c = 17.733 Å, α = 87.25°, β = 79.37° and γ = 66.35° (Lumsden et al., Dalton transactions, 2014; COD 7030896). The relaxed volume is 5.1% smaller. In the measured cell, the relaxed fractional coordinates put the farthest atom 0.31 Å from its measured place. One C atom's nearest O in the measured crystal lies at 1.13 Å, and in the relaxed one those two lie 1.16 Å apart. Either the calculation or the measurement may be at fault, since published coordinates are often much less sure than the cell."], "notes_on_the_results": {"notes": ["Its volume ends 5% smaller than in the measured structure from which it began. The calculation leaves out thermal and zero-point expansion.", "The strongest bonds, judged by their lengths, form separate MnC₁₇O₄N₂H₁₄SBr groups, and the shortest contact between those is H–H at 2.09 Å. Between atoms other than H it is C–O at 3.07 Å.", "Started from a learned potential's guess instead, DFT ends with 80 of the 80 atoms over 0.15 Å from the places that are given, by up to 2.51 Å for O, in a cell that is strained by up to 18%. That is 112 meV higher for all 80 atoms together, though on another k-mesh.", "The formation energy is relative to N₂ molecules, H₂ molecules, antiferromagnetic δ-Mn (lower in r²SCAN+rVV10 than its usual form), graphite, O₂ molecules, orthorhombic S₈ and solid Br₂.", "The MnS in the mixture lies 13 meV per atom below its usual form, which is in space group Fm-3m (COD 9008675).", "No moments survive from a start with parallel spins.", "The band gap is direct, at the zone-boundary point k = (0.5, 0, 0). The valence bands are as high at the zone-boundary point k = (0.5, 0, 0.5), to within 0.01 eV. Here k is in the reciprocal axes of the conventional cell.", "In our tests on crystals of molecules, so narrow a gap in r²SCAN+rVV10 was typically 25 to 40% narrower than HSE06's."]}, "run_times": {"relaxation_and_ground_state": ["The learned potential PET-OMat, first guess at the structure, which DFT may not use (80 atoms): 51 s on 4 vCPUs (Intel Xeon).", "r²SCAN+rVV10 single point, 2 runs (80 atoms, 12 k-points, spin-polarised): 20 to 35 s each on 16 vCPUs (Intel Xeon).", "r²SCAN+rVV10 relaxation, 7 runs (80 atoms): from 17 s (12 k-points, 2 steps) to 2.0 min (12 k-points, 20 steps) on 16 vCPUs (Intel Xeon), summing to 4.7 min.", "r²SCAN+rVV10 single point with band energies, 2 runs (80 atoms, 12 k-points): 24 s (bands at 45 k-points) and 45 s (bands at 55 k-points) on 16 vCPUs (Intel Xeon).", "Together these used 1.9 vCPU-hours."]}}